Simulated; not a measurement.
{"formula": "Ba2LaAlTe5", "space_group": "Cmc2_1", "property": "orbital make-up of the electronic states", "method": {"name": "r²SCAN+rVV10, with Löwdin's projections of the states", "program": "our DFT code", "known_error": "In our tests on 61 crystals, our DFT code and VASP agreed within 0.05 eV on a centre and 1 point on a share nine times in ten, but another choice of orbitals often changes a share by 10 to 60% of itself, and typically moves a centre by 0.1 eV, or by 0.3 for an early metal's d and 0.7 for a metal's p."}, "notes": ["Our DFT code projects the states on free atoms' orbitals, made orthogonal by Löwdin's method, and our own script averages over energy, so counts and shares are approximate.", "A shell's centre is the mean energy of the middle 80% of its filled states, over all its element's atoms, and its marks are the means around their 10% and 90% points. Its count includes its share of the bonds, so a formally empty shell has one too.", "The shares of the highest filled and the lowest empty state are means over any states that are degenerate with them. Those within 0.3 eV can differ, since a flatter band nearby can outweigh that state.", "The rest of the states lies in shells that aren't named, such as most elements' outer s, or in no orbital, as between the atoms. Most metals' empty p shells aren't projected on, so their neighbours' counts and shares take in part of that weight.", "The empty d shell of Ba is projected on for the shares, and not for the counts.", "The d shells of Ba and La are wide enough to take in part of the neighbours' states, so their weight in the filled states can be too high.", "The f shell of La is empty in the free atom, so its count is mixed in from other states, and its weight in the filled states depends much on the projection.", "These states are calculated without spin–orbit coupling, which would split Ba 5p and Te 5p.", "The remaining notes are on the crystal's structure and ground state.", "The gap in r²SCAN+rVV10 is typically 20 to 30% too narrow, by our tests.", "With spin–orbit coupling a gap in r²SCAN+rVV10 is usually too narrow, so it needn't be nearer the real one than the gap without."], "structure": {"cell": {"a": 4.556, "b": 20.293, "c": 14.33}, "sites": [["Ba", "4a", 0, 0.1202, 0], ["Ba", "4a", 0, 0.1218, 0.3522], ["La", "4a", 0, 0.2001, 0.6579], ["Al", "4a", 0, 0.442, 0.268], ["Te", "4a", 0, 0.0348, 0.6665], ["Te", "4a", 0, 0.299, 0.0056], ["Te", "4a", 0, 0.3159, 0.3202], ["Te", "4a", 0, 0.3533, 0.6757], ["Te", "4a", 0, 0.4977, 0.9256]], "relaxed_in": "r²SCAN+rVV10", "starting_structure": "a calculated one from the Alexandria database"}, "values": {"filled_shells": {"Ba 5p": {"electrons_per_atom": 6.0, "centre_eV": -12.86, "lower_mark_eV": -13.0, "upper_mark_eV": -12.4}, "La 5d": {"electrons_per_atom": 1.9, "centre_eV": null, "lower_mark_eV": null, "upper_mark_eV": -0.9}, "La 4f": {"electrons_per_atom": 0.2, "centre_eV": -0.94, "lower_mark_eV": -3.4, "upper_mark_eV": -0.3}, "Al 3p": {"electrons_per_atom": 1.9, "centre_eV": null, "lower_mark_eV": null, "upper_mark_eV": -1.7}, "Te 5s": {"electrons_per_atom": 1.8, "centre_eV": -10.07, "lower_mark_eV": -11.1, "upper_mark_eV": -8.3}, "Te 5p": {"electrons_per_atom": 4.9, "centre_eV": -1.58, "lower_mark_eV": -3.3, "upper_mark_eV": -0.6}}, "shares_within_0.3_eV_of_the_valence_band_top_percent": {"Te 5p": 89, "La 4f": 3, "La 5d": 3, "Ba 5d": 2, "the rest": 2}, "shares_within_0.3_eV_of_the_conduction_band_bottom_percent": {"La 5d": 21, "Al 3p": 18, "Ba 5d": 17, "Te 5p": 13, "Te 5s": 5, "La 4f": 2, "the rest": 24}, "shares_of_the_highest_filled_state_percent": {"Te 5p": 90, "La 4f": 5, "Ba 5d": 2, "La 5d": 2, "the rest": 2}, "shares_of_the_lowest_empty_state_percent": {"Al 3p": 23, "Te 5p": 15, "Te 5s": 10, "Ba 5d": 7, "La 5d": 6, "La 4f": 2, "the rest": 37}}, "ground_state": {"method": "r²SCAN+rVV10", "program": "our DFT code", "energy_above_hull_meV_per_atom": 14, "magnetic_order": "none"}, "notes_on_the_results": {"notes": ["Part of La 5d lies far down, among the s bands, which pull its lower mark down to −8.9 eV, and can pull its centre too, which comes out at −2.35 eV, so neither is given as a value.", "Part of Al 3p lies far down, among the s bands, which pull its lower mark down to −10.7 eV, and can pull its centre too, which comes out at −4.63 eV, so neither is given as a value.", "Energies are from the valence-band top, and states are counted down to −12 eV, or −17 for Ba 5p, La 5d, Al 3p, Te 5s and Te 5p. A shell may have gaps between its marks, so its centre is a mean and needn't be a level. Weight in a distant band can pull a mark far out, and the centre too.", "The highest energy at which Ba 5p holds most of the states is −12.66 eV, and the next band begins 1.35 eV above that."]}, "run_times": {"this_property": ["Our DFT code, r²SCAN+rVV10 single point with density of states, 2 runs (18 atoms, 108 k-points, 676-point k-mesh for the density of states): 3.8 to 4.6 min each on 16 vCPUs (AMD EPYC).", "Of these, the runs added for the analysis of the shells (methods run: r²SCAN+rVV10) used 60 vCPU-minutes.", "Of these, the runs added for the analysis of the band edges (methods run: r²SCAN+rVV10) used 73 vCPU-minutes.", "A calculation may also rest on runs that weren't added for it."]}}